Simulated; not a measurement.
{"reaction": "MoO2 → MoO + O", "what": "Loss of O from molybdenum dioxide as an atom, in the gas", "about": "Each species is calculated as one uncharged molecule in vacuum, in its lowest form found, whatever its form in a real solid, liquid or vapour. Molecules are chosen to fill series, and some have never been made.", "series": ["Loss of O from MO2 as an atom, in the gas", "Loss of O from MoOₙ as an atom, in the gas"], "method": {"program": "Our DFT code, in Gaussian basis sets, with all electrons and scalar relativity (X2C).", "structures": "Shapes, conformers and spins were searched with the learned potential OrbMol-v2. The lowest few of each spin were then relaxed in PBE0-D3(BJ), which also gave the harmonic vibrations. That used x2c-TZVPPall on C and H, and the energies' basis on other atoms.", "energies": "Single points on those structures, each with a search for lower electronic states, in x2c-TZVPPall (quadruple zeta from K on) with added diffuse functions, and with no counterpoise correction. Open shells are unrestricted, and so is a singlet where that lowers it. Each species has the spin that is lowest in ωB97M-V, which is the main method. ωB97M(2) is a double hybrid. Its second-order term can fail badly for a partly filled d shell, above all in the first row.", "CCSD(T)": "On restricted Hartree–Fock orbitals, in x2c-TZVPPall, plus MP2's change on going to x2c-QZVPPall with added diffuse functions. Hf to Hg instead have cc-pwCVTZ-PP and cc-pwCVQZ-PP, with core potentials. The valence is correlated, with any shells just under it, and the rest is frozen. It isn't extrapolated to a complete basis.", "ωB97M-V in PySCF": "A repeat in a second code, PySCF, on the same structures, in def2-TZVPPD, which has core potentials beyond Kr and otherwise no relativity.", "thermal_terms": "An ideal gas at 1 bar, of rigid rotors with PBE0-D3(BJ)'s unscaled harmonic vibrations. The entropy of modes under about 100 cm⁻¹ is damped by Grimme's formula. Only one conformer counts, so entropies and free energies of floppy molecules are rough. All the methods share these terms, and the spin–orbit shift.", "charges_and_bond_orders": "Intrinsic charges and spin populations come from our DFT code's own form of intrinsic atomic orbitals, and bond orders are Wiberg–Mayer indices in similar orbitals.", "spin_orbit_coupling": "Its shift is that of self-consistent two-component PBE0, in a triple-zeta basis with spin–orbit core potentials on heavy atoms. A light degenerate radical has its first-order lowering instead, and a free F, Cl or Br atom has its hydride's shift plus that lowering (an atom's from our DFT code's built-in PBE atom)."}, "check_against_measurements": "This reaction counts as unchecked, as the check had too few cases like it. On 30 measured transition metals' bond enthalpies (nearly all to F, Cl or methyl, and none of them to Zr or Hf), ωB97M-V is off by a mean of 18 kJ/mol (4.8%), and passes the marks that were set beforehand.", "check_of_the_search": "Of 139 random reactions that were searched again, with 2.5 times the effort and other random starts, 0 of 263 species and 2 of 32 saddles came out over 4 kJ/mol lower. The largest fall in a barrier was 41 kJ/mol (13%). The reaction enthalpies moved by a mean of 0.1 kJ/mol (0.04%). That leaves out 1 whose repeat hadn't ended.", "doubts": ["Some of these results are doubtful; see the notes after them."], "products_less_reactants": {"enthalpy_at_298_K_kJ_per_mol": {"ωB97M-V": 614.0, "PBE0-D3(BJ)": 604.7, "r²SCAN-D4": 642.4, "ωB97M(2)": 643.9, "CCSD(T)": 625.9, "ωB97M-V in PySCF": 613.8}, "agreement": "The 6 values agree on its sign. They span 39 kJ/mol, or 6% of ωB97M-V's.", "its_parts_kJ_per_mol": {"ωB97M-V electronic energy": 618.0, "spin–orbit shift": -1.8, "PBE0-D3(BJ) zero-point energy": -7.9, "heating to 298 K": 5.7}, "PBE0-D3(BJ)_entropy_at_298_K_J_per_mol_K": 127, "ωB97M-V_Gibbs_energy_at_1_bar_kJ_per_mol": {"298 K": 576, "500 K": 550, "700 K": 523}, "D3(BJ)_dispersion's_part_of_PBE0's_value_kJ_per_mol": 2.1}, "the_broken_bond_in_PBE0-D3(BJ)": {"ligand": "O", "distances_Å": {"Mo–O": 1.682}, "bond_order": 1.94, "relaxed_force_constant_N_per_m": 772, "ligand's_intrinsic_charge_e": -0.58, "ligand's_Bader_charge_e": -0.86, "electronic_energy_to_part_the_unrelaxed_fragments_kJ_per_mol": 608, "their_relaxation_afterwards_kJ_per_mol": {"the rest": 0, "the ligand": 0}}, "ceilings_on_the_rate": {"method": "A rough ceiling, as no path was searched: the equilibrium constant, times the rate at which the two products would rejoin if every collision of hard spheres 5 Å across did so, and at most kT/h. A barrier to rejoining, a change of spin or the need to line up makes the real rate lower, perhaps by powers of ten. It's the forward rate alone, in the high-pressure limit, so a small molecule at a reactor's pressure can be far slower, and a surface far faster. The rates aren't checked against measurements, and an error of 10 kJ/mol changes one 8-fold at 300 °C. The methods share their entropies, whose error can be tenfold too, and isn't in the spread.", "200 °C": {"log10_of_the_rate_per_s": {"ωB97M-V": -51.1, "PBE0-D3(BJ)": -50.0, "r²SCAN-D4": -54.2, "ωB97M(2)": -54.4, "CCSD(T)": -52.4}, "spread_across_methods_in_powers_of_ten": 4.3, "in_ωB97M-V": {"set_by": "the products' parting", "ΔH_kJ_per_mol": 616, "log10_of_the_prefactor_of_exp(−ΔH/RT)_per_s": 17.0}}, "300 °C": {"log10_of_the_rate_per_s": {"ωB97M-V": -39.2, "PBE0-D3(BJ)": -38.4, "r²SCAN-D4": -41.8, "ωB97M(2)": -41.9, "CCSD(T)": -40.3}, "spread_across_methods_in_powers_of_ten": 3.6, "in_ωB97M-V": {"set_by": "the products' parting", "ΔH_kJ_per_mol": 617, "log10_of_the_prefactor_of_exp(−ΔH/RT)_per_s": 17.0}}, "400 °C": {"log10_of_the_rate_per_s": {"ωB97M-V": -30.9, "PBE0-D3(BJ)": -30.2, "r²SCAN-D4": -33.1, "ωB97M(2)": -33.2, "CCSD(T)": -31.8}, "spread_across_methods_in_powers_of_ten": 3.0, "in_ωB97M-V": {"set_by": "the products' parting", "ΔH_kJ_per_mol": 617, "log10_of_the_prefactor_of_exp(−ΔH/RT)_per_s": 17.0}}}, "species": [{"species": "MoO2", "name": "molybdenum dioxide", "formula": "MoO2", "spin": "triplet", "⟨S²⟩_in_ωB97M-V": 2.006, "spins_tried": ["singlet", "triplet"], "electronic_energies_of_other_low_spins_over_this_one_kJ_per_mol": {"broken-symmetry singlet (a mixture of spins, with ⟨S²⟩ = 0.99 in ωB97M-V)": {"ωB97M-V": 22.9, "PBE0-D3(BJ)": 24.5, "r²SCAN-D4": 19.2, "ωB97M(2)": 23.1}}, "starts_relaxed": {"by the learned potential": 14, "by DFT, until clearly higher": 6}, "in_PBE0-D3(BJ)": {"bonds_to_the_centre": [{"ligand": "O", "count": 2, "distances_Å": {"Mo–O": 1.682}, "bond_order": 1.94, "relaxed_force_constant_N_per_m": 772, "ligand's_intrinsic_charge_e": -0.58}], "angles_degrees": {"O–Mo–O": [115]}, "centre's_charge_e": {"intrinsic": 1.17, "Bader": 1.72}, "centre's_intrinsic_spin_population": 1.92, "dipole_moment_D": 4.49, "highest_filled_level_eV": -6.67, "orbital_gap_eV": 3.11, "zero_point_energy_kJ_per_mol": 13.7, "entropy_at_298_K_J_per_mol_K": 276, "strongest_harmonic_infrared_bands_[cm⁻¹,km/mol]": [[961, 318], [1026, 89]], "atoms_Å": "Mo 0.000 0.000 0.000; O -1.572 -0.449 0.397; O 0.808 -1.058 -1.028"}}, {"species": "MoO", "name": "molybdenum monoxide", "formula": "MoO", "spin": "quintet", "⟨S²⟩_in_ωB97M-V": 6.025, "spins_tried": ["singlet", "triplet", "quintet"], "electronic_energies_of_other_low_spins_over_this_one_kJ_per_mol": {"broken-symmetry triplet (a mixture of spins, with ⟨S²⟩ = 2.24 in ωB97M-V)": {"ωB97M-V": 26.1, "PBE0-D3(BJ)": 44.0, "r²SCAN-D4": 43.8, "ωB97M(2)": 20.6}, "broken-symmetry singlet (a mixture of spins, with ⟨S²⟩ = 1.00 in ωB97M-V)": {"ωB97M-V": 52.5, "PBE0-D3(BJ)": 78.6, "r²SCAN-D4": 69.9, "ωB97M(2)": 52.6}}, "starts_relaxed": {"by the learned potential": 26, "by DFT, until clearly higher": 3}, "in_PBE0-D3(BJ)": {"bonds_to_the_centre": [{"ligand": "O", "count": 1, "distances_Å": {"Mo–O": 1.682}, "bond_order": 2.11, "relaxed_force_constant_N_per_m": 762, "ligand's_intrinsic_charge_e": -0.59}], "centre's_charge_e": {"intrinsic": 0.59, "Bader": 0.84}, "centre's_intrinsic_spin_population": 3.98, "dipole_moment_D": 3.24, "highest_filled_level_eV": -5.27, "orbital_gap_eV": 2.55, "zero_point_energy_kJ_per_mol": 5.8, "entropy_at_298_K_J_per_mol_K": 242, "strongest_harmonic_infrared_bands_[cm⁻¹,km/mol]": [[971, 221]], "atoms_Å": "Mo 0.000 0.000 0.000; O -1.659 0.005 -0.274"}}, {"species": "O", "name": "oxygen atom", "formula": "O", "smiles": "[O]", "spin": "triplet", "⟨S²⟩_in_ωB97M-V": 2.004}], "notes_on_the_results": {"doubts": ["CCSD(T) is unsure for MoO2, whose T1 diagnostic is 0.040."]}, "run_times": ["search over shapes, conformers and spins, with the learned potential OrbMol-v2, 2 runs (2 to 3 atoms): 12 to 13 s each on 4 vCPUs (AMD EPYC).", "PBE0-D3(BJ) relaxations and vibrations, in our DFT code, 3 runs (1 to 3 atoms): 5 to 287 s each on 4 vCPUs (AMD EPYC, Intel Xeon).", "single points in four functionals, with PBE0's charges and bond orders, in our DFT code, 6 runs (1 to 3 atoms): 4 to 116 s each on 4 vCPUs (AMD EPYC).", "PBE0 single points without and with spin–orbit coupling, in our DFT code, 3 runs (1 to 3 atoms): 5 to 17 s each on 4 vCPUs (AMD EPYC).", "CCSD(T) in a triple-zeta basis, and MP2 in a quadruple-zeta one, in our DFT code, 3 runs (1 to 3 atoms): 4 to 60 s each on 4 vCPUs (AMD EPYC).", "PBE0-D3(BJ) single points of the two unrelaxed fragments, in our DFT code (2 atoms): 7 s on 4 vCPUs (AMD EPYC)."]}